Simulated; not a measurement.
{"formula": "Eu2(CO3)2(C2O4)·2H2O", "space_group": "Amm2", "property": "a calculation that gave no result", "of": {"calculation": "the dielectric response"}, "method": {"name": "the dielectric response, for the crystal as relaxed in r²SCAN", "program": "dft"}, "notes": ["Perturbation theory here doesn't take r²SCAN with spin. So this calculation moves atoms for the vibrations and the Born charges, and takes the electronic permittivity from HSE06, or failing that from PBEsol. It also repeats the whole in PBEsol, for comparison. But where the gap on the k-mesh is under 0.3 eV, it first relaxes the crystal again, with a U or in PBEsol, and in PBEsol perturbation theory gives everything.", "The remaining notes are on the crystal's structure and ground state.", "r²SCAN puts Eu's filled 4f levels too high, which narrows the gap of a compound of divalent Eu or closes it, and its volume can be 5% too small. It also binds trivalent Eu too weakly, by about 0.6 eV for each Eu atom beyond its usual error, in our test against measurement.", "Beside the open 4f shell of trivalent Ce, Eu or Yb, the gap in r²SCAN usually opens at the 4f levels, and was 4 to 8 times too narrow in our tests on five oxides.", "r²SCAN can choose the wrong magnetic order, or give one to a crystal that really has none."], "caution": "Some of these results are doubtful; see the notes after them.", "structure": {"cell": {"a": 4.841, "b": 15.294, "c": 7.972}, "sites": [["Eu", "4d", 0, 0.2078, 0], ["H", "4d", 0, 0.0977, 0.4013], ["H", "4d", 0, 0.0975, 0.6038], ["C", "2a", 0, 0, 0.101], ["C", "2a", 0, 0, 0.9054], ["C", "4e", 0.5, 0.2289, 0.1906], ["O", "4d", 0, 0.0732, 0.1717], ["O", "4d", 0, 0.0731, 0.8341], ["O", "4d", 0, 0.1333, 0.5028], ["O", "4e", 0.5, 0.1872, 0.0493], ["O", "8f", 0.2665, 0.2492, 0.2525]], "relaxed_in": "r²SCAN", "starting_structure": "a measured one from the Crystallography Open Database"}, "ground_state": {"method": "r²SCAN", "program": "dft", "energy_above_hull_meV_per_atom": 15, "magnetic_order": "ferrimagnetic"}, "notes_on_the_results": {"notes": ["Those differ slightly, which adds to the error of any difference between the runs, and can by itself fail a check.", "The electrons, or their response, did not reach self-consistency.", "The remaining notes are on the crystal's structure and ground state.", "Its Eu has a moment of about 6 μB, which marks it as trivalent, or nearly so. The real trivalent ion has no moment in its ground state, since its orbital moment, which is left out here, cancels its spin. r²SCAN also puts its one empty majority-spin 4f level at or just above the Fermi level, which closes any real gap or makes it far too narrow.", "Its opposed Eu moments are equal, as in an antiferromagnet, and it counts as ferrimagnetic only because the cell that was calculated lacks the symmetry that relates their sites in the structure that is given.", "In its magnetic order, a distortion shifts atoms by up to 0.10 Å, which is averaged out in the structure that is given."]}, "run_times": {"this_calculation": ["PBEsol+U single point (44 atoms, 18 k-points, spin-polarised): 1.7 min on 16 vCPUs (AMD EPYC).", "PBEsol+U search for the lowest filling of the orbitals, 2 runs (44 atoms, 6 k-points, spin-polarised, light settings): 7.4 to 10 min each on 4 vCPUs (AMD EPYC).", "PBEsol+U single point, 4 runs (44 atoms, spin-polarised): from 36 s (20 k-points) to 6.2 min (80 k-points) on 16 vCPUs (AMD EPYC), summing to 9.2 min.", "PBEsol+U relaxation, 2 runs (44 atoms, spin-polarised): 79 s (20 k-points, 5 steps) and 3.2 min (18 k-points, 10 steps) on 16 vCPUs (AMD EPYC).", "PBEsol+U single point with band energies, 2 runs (44 atoms, 80 k-points, spin-polarised): 2.2 min (bands at 77 k-points) and 2.3 min (bands at 39 k-points) on 16 vCPUs (AMD EPYC).", "PBEsol+U DFPT Γ-point phonons, permittivity and Born charges with their ground state, with its SCF unconverged, 2 runs (44 atoms, 30 k-points, spin-polarised): 48 to 95 min each on 16 vCPUs (AMD EPYC).", "Together these used 45 vCPU-hours."]}}